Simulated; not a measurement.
{"material": "P6₃/mmc AuSn(0001) on Pm-3m TbMg(110)", "family": "joints between two conductors", "design": {"substrate": "TbMg", "film": "AuSn", "fit": 1}, "method": "One abrupt interface between two stoichiometric slabs in vacuum, at 0 K, with the film strained to the substrate. Indices are on the axes of each space group's standard setting. Each crystal was relaxed beforehand in r²SCAN+rVV10 in VASP. The learned potential PET-MAD ranked its faces and endings, and with D3 chose the arrangement, and but for magnetic metals and some other magnets set the film's thinning and inner displacements and each slab's far face, which DFT holds as they are. r²SCAN+rVV10 in our DFT code (PAW, 480 eV, dipole correction) relaxed up to 6 Å on each side of the interface, and the same atoms of each slab alone, for up to three pairs of endings. The values are those of the pair with the highest work of separation less the cost of its two cuts, which is the potential's less what the bare slabs gain in DFT.", "check_against_measurements": {"summary": "The works were compared with published values for 30 pairs. The 6 pairs of solid elements, whose values rest on estimated surface energies, were 0.27 J/m² off (root mean square), but the 24 of a metal on a carbide, nitride or boride, mostly measured as liquid drops and then raised by 28% (the median by which the solid metals' calculated surface energies exceed their liquids' measured surface tensions), were 1.3 J/m² too high on average, and their differences hardly beat predicting none (1.15 against 1.26 J/m²). The work functions of 41 faces, nearly all of elements, were 0.31 eV off, and 0.11 eV too low on average. Works between other compounds, and the distance, are unchecked. About a fifth of the library was added after this comparison: most of its magnets, ordered alloys and semimetals, every crystal of over 24 atoms, and those with Pr, Nd or a noble gas.", "properties": {"work of separation": {"bar": "missed, with an error in a change of 1.18 J/m², against a bar of 0.45 and 1.44 for predicting no change", "least_change_taken_as_resolved": "1.45 J/m²"}, "contact potential": {"bar": "missed, with an error in a change of 0.41 eV, against a bar of 0.30 and 0.82 for predicting no change", "least_change_taken_as_resolved": "0.45 eV"}}}, "known_limit": "Where our DFT code holds a lanthanide's 4f shell in the core, it uses pslibrary's PAW files with an added f projector. That projector was set by agreement with VASP, so a repeat in VASP isn't wholly independent.", "warnings": ["The 4f electrons of Tb are held in the core, as for a trivalent atom, by pslibrary's PAW files with an added f projector that was set by agreement with VASP.", "Nothing tests how far the two crystals would react in time, or whether this interface could be grown. Other faces, endings or oxygen contents can give very different values."], "caution": "Some of these results are doubtful; see the notes after them.", "substrate": {"formula": "TbMg", "space_group": "Pm-3m", "lattice_lengths_A": [3.788, 3.788, 3.788], "face": "(110)", "cells_in_the_ending": 1, "outer_planes_before_relaxing": "TbMg, TbMg at 2.7 Å", "on_the_relaxed_bare_face": "each element's outermost atom lies at a depth of 0.0 Å for Mg and 0.3 Å for Tb", "bare_work_function_eV": 3.7}, "film": {"formula": "AuSn", "space_group": "P6_3/mmc", "lattice_lengths_A": [4.334, 4.334, 5.586], "face": "(0001)", "cells_in_the_ending": 1, "outer_planes_before_relaxing": "Au, Sn at 1.4 Å, Au at 2.8 Å", "on_the_relaxed_bare_face": "each element's outermost atom lies at a depth of 0.0 Å for Sn and 1.0 Å for Au", "note": "The lattice lengths are the unstrained crystal's, and the bare levels the strained film's.", "bare_work_function_eV": 4.14}, "fit": "5 cells of AuSn(0001) on 4 of TbMg(110), with [1-100] along [001], in 81.2 Å² and 90 atoms; the film is strained by +0.9% and −1.1% in the plane and +0.4% along its normal", "values": {"work_of_separation_J_per_m2": 2.55, "shortest_distance_across_A": 2.55, "contact_potential_eV": 0.44}, "standard_errors": {}, "definitions": {"work_of_separation_J_per_m2": "The energy to part the interface into two relaxed slabs, with the film still strained.", "shortest_distance_across_A": "The shortest distance between an atom of the substrate and one of the film.", "contact_potential_eV": "The film's work function less the substrate's, on the bare faces that join."}, "search": ["the learned potential PET-MAD, with D3's dispersion, relaxed 32 placings of 2 pairs of endings, and has a work of separation of 2.76 J/m² for this one", "TbMg ends, before relaxing and in one cell of its face, in TbMg, TbMg at 2.7 Å", "AuSn ends, before relaxing and in one cell of its face, in Au, Sn at 1.4 Å, Au at 2.8 Å", "the potential has no spin, and was given Y in place of Tb"], "other_endings": ["in the same DFT with AuSn ending in Sn, Au at 1.4 Å, Sn at 2.8 Å, which ranks 0.60 J/m² behind: contact potential +0.64 eV and work of separation 2.10 J/m², with a bare work function of 4.34 eV for AuSn and Sn–Mg nearest across (its joined cell's furthest atom, of Tb, moved 0.97 Å)"], "bonding": "shortest distance across 2.55 Å (Au–Mg, the film's atom first); contacts within 1.17 times their covalent radii and 0.7 Å of both atoms' shortest: Au–Mg 11.1 per nm² at 2.55–2.99 Å, Au–Tb 13.5 per nm² at 2.87–3.54 Å, Sn–Mg 1.2 per nm² at 3.02 Å, Sn–Tb 9.9 per nm² at 3.16–3.44 Å", "structure": {"cell_A": [[-7.577, 0.0, 0.0], [-3.788, -10.715, 0.0], [0.0, 0.0, 38.4]], "symbols": "Tb Mg Tb Mg Tb Mg Tb Mg Tb Mg Tb Mg Tb Mg Tb Mg Tb Mg Tb Mg Tb Mg Tb Mg Tb Mg Tb Mg Tb Mg Tb Mg Tb Mg Tb Mg Tb Mg Tb Mg Sn Au Sn Au Sn Au Sn Au Sn Au Sn Au Sn Au Sn Au Sn Au Sn Au Sn Au Sn Au Sn Au Sn Au Sn Au Sn Au Sn Au Sn Au Sn Au Sn Au Sn Au Sn Au Sn Au Sn Au Sn Au", "substrate_atoms": 40, "positions_from_the_learned_potential_A": [[-7.58, -5.37, 6.94], [-5.68, -2.69, 6.79], [-7.58, -2.68, 9.46], [-5.68, -5.36, 9.55], [-7.58, -5.36, 12.18], [-5.68, -2.68, 12.18], [-7.5, -2.56, 14.81], [-5.89, -5.4, 15.02], [-7.49, -5.15, 18.23], [-5.57, -2.55, 17.45], [-3.79, -5.37, 6.94], [-1.9, -2.69, 6.79], [-3.79, -2.68, 9.46], [-1.89, -5.36, 9.55], [-3.79, -5.36, 12.18], [-1.89, -2.68, 12.18], [-3.81, -2.79, 14.75], [-9.26, -5.31, 15.06], [-3.8, -5.44, 17.44], [-1.9, -2.6, 17.19], [-3.79, -0.01, 6.94], [-5.68, -8.05, 6.79], [-7.58, -8.04, 9.46], [-1.89, -0.0, 9.55], [-3.79, 0.0, 12.18], [-5.68, -8.04, 12.18], [-7.67, -8.04, 14.63], [-5.84, -10.71, 15.11], [-7.39, -10.7, 18.36], [-6.04, -7.99, 17.09], [-7.58, -0.01, 6.94], [-9.47, -8.05, 6.79], [-3.79, -8.04, 9.46], [-5.68, -0.0, 9.55], [0.0, 0.0, 12.18], [-9.47, -8.04, 12.18], [-3.76, -8.04, 14.85], [-5.43, -0.02, 15.13], [-11.22, -10.54, 17.58], [-9.2, -7.91, 17.47], [-5.14, -1.66, 31.61], [-7.64, -10.23, 30.42], [-10.14, -10.23, 28.97], [-7.63, -10.24, 27.54], [-5.13, -1.67, 26.13], [-7.63, -10.24, 24.73], [-10.1, -10.17, 23.37], [-7.49, -10.24, 21.83], [-5.29, -1.57, 20.62], [-7.13, -7.87, 19.56], [-1.35, -3.8, 31.61], [-7.64, -1.66, 30.42], [-2.56, -1.66, 28.97], [-7.63, -1.66, 27.54], [-8.92, -3.81, 26.13], [-7.63, -1.66, 24.73], [-2.57, -1.64, 23.4], [-7.64, -1.59, 22.0], [-1.42, -3.81, 20.96], [-7.72, -2.23, 19.11], [-8.93, -8.09, 31.61], [-7.64, -5.94, 30.42], [-2.56, -5.95, 28.97], [-7.63, -5.95, 27.54], [-8.92, -8.09, 26.13], [-7.63, -5.95, 24.73], [-2.56, -5.95, 23.35], [-7.61, -6.04, 21.86], [-9.5, -9.17, 20.21], [-9.7, -6.24, 19.77], [-5.14, -5.95, 31.61], [-3.85, -3.8, 30.42], [-6.35, -3.8, 28.97], [-3.84, -3.81, 27.54], [-5.13, -5.95, 26.13], [-3.84, -3.81, 24.73], [-6.39, -3.83, 23.41], [-3.99, -3.71, 21.98], [-5.15, -5.78, 20.53], [-3.54, -3.12, 19.14], [-5.14, -10.23, 31.61], [-3.85, -8.09, 30.42], [-6.35, -8.09, 28.97], [-3.84, -8.09, 27.54], [-5.13, -10.24, 26.13], [-3.84, -8.09, 24.73], [-6.32, -8.09, 23.3], [-3.84, -8.0, 21.86], [-5.06, -10.3, 20.54], [-4.19, -7.99, 18.84]], "relaxed_positions_A": [[-7.58, -5.37, 6.94], [-5.68, -2.69, 6.79], [-7.58, -2.68, 9.46], [-5.68, -5.36, 9.55], [-7.58, -5.36, 12.18], [-5.68, -2.68, 12.18], [-7.56, -2.53, 14.81], [-5.88, -5.36, 15.07], [-7.43, -5.21, 18.29], [-5.62, -2.59, 17.38], [-3.79, -5.37, 6.94], [-1.9, -2.69, 6.79], [-3.79, -2.68, 9.46], [-1.89, -5.36, 9.55], [-3.79, -5.36, 12.18], [-1.89, -2.68, 12.18], [-3.78, -2.8, 14.78], [-9.25, -5.31, 15.08], [-3.74, -5.47, 17.51], [-1.88, -2.64, 17.37], [-3.79, -0.01, 6.94], [-5.68, -8.05, 6.79], [-7.58, -8.04, 9.46], [-1.89, -0.0, 9.55], [-3.79, 0.0, 12.18], [-5.68, -8.04, 12.18], [-7.66, -8.02, 14.64], [-5.88, -10.69, 15.14], [-7.49, -10.76, 18.39], [-6.02, -8.04, 17.13], [-7.58, -0.01, 6.94], [-9.47, -8.05, 6.79], [-3.79, -8.04, 9.46], [-5.68, -0.0, 9.55], [0.0, 0.0, 12.18], [-9.47, -8.04, 12.18], [-3.77, -8.03, 14.84], [-5.44, -0.02, 15.12], [-11.26, -10.54, 17.59], [-9.19, -7.95, 17.49], [-5.13, -1.64, 31.66], [-7.63, -10.22, 30.46], [-10.13, -10.22, 29.01], [-7.62, -10.22, 27.58], [-5.11, -1.65, 26.17], [-7.62, -10.22, 24.77], [-10.09, -10.19, 23.4], [-7.53, -10.18, 21.88], [-5.28, -1.55, 20.77], [-7.08, -7.94, 19.61], [-1.34, -3.79, 31.66], [-7.63, -1.64, 30.46], [-2.55, -1.65, 29.01], [-7.62, -1.65, 27.58], [-8.9, -3.79, 26.17], [-7.62, -1.65, 24.77], [-2.56, -1.62, 23.4], [-7.69, -1.61, 22.02], [-1.5, -3.8, 20.81], [-7.55, -2.24, 19.17], [-8.91, -8.07, 31.66], [-7.63, -5.93, 30.46], [-2.55, -5.93, 29.01], [-7.62, -5.94, 27.58], [-8.9, -8.08, 26.17], [-7.62, -5.94, 24.77], [-2.51, -5.95, 23.34], [-7.58, -5.93, 21.85], [-9.52, -9.18, 20.23], [-9.62, -6.34, 19.82], [-5.13, -5.93, 31.66], [-3.84, -3.79, 30.46], [-6.34, -3.79, 29.01], [-3.83, -3.79, 27.58], [-5.11, -5.94, 26.17], [-3.83, -3.79, 24.77], [-6.37, -3.8, 23.43], [-3.96, -3.74, 22.02], [-5.13, -5.78, 20.56], [-3.75, -3.13, 19.16], [-5.13, -10.22, 31.66], [-3.84, -8.07, 30.46], [-6.34, -8.08, 29.01], [-3.83, -8.08, 27.58], [-5.11, -10.22, 26.17], [-3.83, -8.08, 24.77], [-6.31, -8.03, 23.28], [-3.85, -8.03, 21.88], [-5.14, -10.35, 20.55], [-4.22, -8.0, 18.92]], "largest_force_eV_per_A": 0.023}, "notes_on_the_results": {"warnings": ["The joined cell has rearranged, moving an atom of Au in AuSn by 2.4 Å, and another search could end elsewhere.", "Alone, the slab of AuSn has rearranged, moving an atom of Au by 2.9 Å. Its bare levels are that slab's, and the work is measured against it."]}, "run_times": ["structure search with the learned potential PET-MAD and D3 (90 atoms): 171 s on 16 vCPUs (AMD EPYC).", "r²SCAN+rVV10 relaxation of a slab in our DFT code, 5 runs (40 to 90 atoms): 70 to 306 s each on 16 vCPUs (AMD EPYC, Intel Xeon).", "r²SCAN+rVV10 single point of a slab in our DFT code, 5 runs (40 to 90 atoms): 69 to 419 s each on 16 vCPUs (Intel Xeon)."]}